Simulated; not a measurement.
{"subject": "A step of wet etching: the Si–Si bond of Si(OH)₂–Si on an edge of a ten-atom cage cut from silicon and capped with H, as on a (100) face, attacked in water by NH₂O⁻, with 3 further water molecules", "context": "The cluster is a free molecule that stands for one site of silicon, with no lattice to hold it. The etchant is met in alkalis with hydroxylamine. Clusters and etchants are crossed systematically, so this needn't be a workable etch, and one step's rate isn't a film's etch rate.", "cluster_smiles": "O[Si:1]1(O)[SiH]2[SiH2][SiH]3[SiH2][SiH]([SiH2]2)[SiH2][SiH:2]1[SiH2]3", "etchant_smiles": "[O-:3]N", "numbered_atoms": "1 is the centre, 2 leaves it, and 3 or an atom like it attacks. Protons on N, O, S and halogens are free to move, so the names are of the starting forms.", "total_charge": -1, "method": {"search": "A learned potential (OrbMol-v2), with a correction for the solvent that we fitted to DFT, searched at random for the complexes, intermediates and saddles, with protons passing directly or by way of the other molecules. It kept only paths on which the named etchant breaks the named bond, though a water may bind the centre too, and which leave the cluster's other bonds whole. So an attack by another of the molecules, on another bond or on a capping group may be faster. Most of that search ran on a quicker network that we taught to copy the potential, which then refined the lowest. All structures are closed shells, so no path by way of radicals, or of the solid's own electrons and holes, was searched.", "structures_and_vibrations": "B3LYP-D4 in PySCF, in a C-PCM continuum of water with SMD's radii (but at least 2 Å for metals), then converged the lowest candidates, followed each saddle downhill to both its ends by relaxations in short steps, and gave the vibrations, by differences of its forces. Its basis is def2-SVP on H to F, and def2-TZVP on heavier atoms without the main groups' f functions, with diffuse functions on N, chalcogens and halogens. Every structure, vibration and energy here is from DFT or beyond. ", "energies": "Final energies are single points by PySCF, in the def2-TZVPD basis with density fitting, in SMD's continuum of water at 25 °C, with SMD18's radii for Br and I and at least 2 Å for each metal. Elements past Kr have def2's scalar-relativistic core potentials, and there is no other relativity, no spin–orbit coupling and no counterpoise correction. The second continuum is C-PCM, with 1.2 times the van der Waals radii (1.32 Å for H, and at least 2.4 Å for metals) and no surface tensions. The values in a vacuum are on the same structures. There most ions with two or more negative charges don't bind their last electrons, which only the basis holds in.", "charges_and_bond_orders": "Charges, Wiberg's bond orders (both in intrinsic atomic orbitals) and frontier levels are ωB97M-V's in SMD. Atoms are numbered by their lines in that point's own structure, and angles are in degrees.", "free_energies": "A free energy adds to each method's energy the zero-point and thermal terms of a rigid rotor and harmonic oscillator, with Grimme's free-rotor entropy for soft modes, at 1 mol/L. Each state is the lowest arrangement that was found for it, with no symmetry number or entropy of conformers, so values are for one bond. Changes of conformer and of hydrogen bonds, the moves of protons away from an intermediate's centre or within the reactants' and products' complexes, and a metal's uptake of water are all taken to be fast.", "barriers_and_rates": "The barrier is the largest rise in free energy along the path, from the separate reactants, their complex, or any intermediate that is reached before that rise's top. B3LYP-D4, with estimated thermal terms, judges which minima off the path are so reached. But where such a minimum seemed deep enough to raise the barrier, and its way in lay within about 30 kJ/mol of that top, ωB97M-V at 25 °C settles it for all methods. Every method's barrier is along the path that is lowest by ωB97M-V, which needn't be its own lowest. Rates are Eyring's, with no tunnelling or recrossing. The continuum is that of pure water at 25 °C at every temperature, which is a rough stand-in for a hot or concentrated bath, and its own entropy is counted in the energy. Bringing molecules together costs a gas's entropy here, so a barrier from the separate reactants probably grows too fast with temperature, by roughly 15 kJ/mol in 100 K, and these rates give no reliable activation energy."}, "known_errors": "These calculations missed their check against measurements, in every method. On 31 measured rates of molecules in water, ωB97M-V's barriers are 13 kJ/mol (17%) off on average, which is over a hundredfold in rate. It orders 49 of 53 clearly different pairs of molecules' rates rightly, but its differences are about as far off as the measured ones are large. Against 19 etch rates of Si, Ge and their compounds, each taken as one site's barrier, it's 27 kJ/mol (30%) off, and orders only 16 of 21 clear pairs rightly, so it doesn't predict selectivities. Its 22 activation energies are 30 kJ/mol (51%) too low on average. No molecule tested an oxidation, fluoride's attack on Si, or any bond of Si or Ge but Si–O, and nothing tested HfO₂, ZrO₂, a low-k film or any III–V compound but AlN. For Si–Si and Si–H bonds, ωB97M-V's barriers are 4 kJ/mol (5%) off on average against five etch rates of silicon, in baths with no oxidant. In our own tests, three new searches in place of the one, with an earlier and less thorough way of following them up, moved 102 barriers by 4 kJ/mol (6%) on average, 13 of them by over 10, and by at most 26. Converging and vibrating the structures again in a triple-zeta basis on every atom moved 21 smaller cases' barriers by 1.2 kJ/mol (1.4%) on average, and by at most 4. The forces leave out the grid's response. Adding it, on a finer grid, moved 34 structures' free energies by 0.3 kJ/mol on average (0.4% of a typical barrier), and by at most 3.", "separate_reactants": {"about": "The zero of every level is the cluster alone at 1 mol/L, and the etchant together with its waters at 1 mol/L, each in the continuum. The etchant's waters are arranged as in a further search, for forms with fewer hydrogen bonds, whose softer vibrations lower the free energy. ", "cluster": {"centre": "Si2", "centre's_charge": 1.12, "centre's_neighbours": [{"atoms": "Si2–Si11", "group": "SiH(Si)(Si), which leaves", "length_ang": 2.355, "bond_order": 0.9, "charge": -0.06}, {"atoms": "Si2–O1", "group": "OH", "length_ang": 1.664, "bond_order": 0.76, "charge": -0.9, "hydrogen_bonds_accepted": 0, "angle_from_the_leaving_atom": 111}, {"atoms": "Si2–O3", "group": "OH", "length_ang": 1.664, "bond_order": 0.76, "charge": -0.9, "hydrogen_bonds_accepted": 0, "angle_from_the_leaving_atom": 110}, {"atoms": "Si2–Si4", "group": "SiH(Si)(Si)", "length_ang": 2.343, "bond_order": 0.94, "charge": -0.01, "angle_from_the_leaving_atom": 112}], "highest_filled_eV": -8.979, "lowest_empty_eV": 0.361}, "etchant_with_its_waters": {"molecules": "H₂NO⁻ + 3 H₂O", "highest_filled_eV": -8.154, "imaginary_modes_counted_as_real_per_cm": ["20i"]}}, "mechanism": "associative: the centre takes a new group, and the bond breaks afterwards", "lowest_path_found": [{"point": "the reactants' complex", "molecules": "Si₁₀H₁₅O₂⁻ + H₃NO + 3 H₂O", "free_energy_at_25_C_kJ_per_mol": {"ωB97M-V": -24.0, "PBE0-D3(BJ)": -29.4, "r²SCAN-D4": -31.5, "LC-ωPBE-D3(BJ)": -19.8, "ωB97M-V in C-PCM": -27.7}, "energy_without_thermal_terms_by_ωB97M-V_kJ_per_mol": -102.6, "centre": "Si2", "centre's_charge": 1.16, "centre's_neighbours": [{"atoms": "Si2–Si11", "group": "SiH(Si)(Si), which leaves", "length_ang": 2.371, "bond_order": 0.86, "charge": -0.07}, {"atoms": "Si2–O1", "group": "OH", "length_ang": 1.667, "bond_order": 0.73, "charge": -0.95, "hydrogen_bonds_accepted": 0, "angle_from_the_leaving_atom": 108}, {"atoms": "Si2–O3", "group": "O", "length_ang": 1.612, "bond_order": 0.92, "charge": -1.01, "hydrogen_bonds_accepted": 3, "angle_from_the_leaving_atom": 111}, {"atoms": "Si2–Si4", "group": "SiH(Si)(Si)", "length_ang": 2.371, "bond_order": 0.86, "charge": -0.07, "angle_from_the_leaving_atom": 108}]}, {"point": "saddle 1", "what": "Between the two ends of its descents, Si2–O13 forms.", "unstable_mode_per_cm": "117i", "that_mode_mostly_changes": ["Si2–O13"], "free_energy_at_25_C_kJ_per_mol": {"ωB97M-V": 19.7, "PBE0-D3(BJ)": 21.7, "r²SCAN-D4": 12.1, "LC-ωPBE-D3(BJ)": 28.8, "ωB97M-V in C-PCM": 15.1}, "energy_without_thermal_terms_by_ωB97M-V_kJ_per_mol": -64.2, "centre": "Si2", "centre's_charge": 1.17, "centre's_neighbours": [{"atoms": "Si2–Si11", "group": "SiH(Si)(Si), which leaves", "length_ang": 2.358, "bond_order": 0.87, "charge": -0.05}, {"atoms": "Si2–O1", "group": "OH", "length_ang": 1.66, "bond_order": 0.75, "charge": -0.92, "hydrogen_bonds_accepted": 0, "angle_from_the_leaving_atom": 115}, {"atoms": "Si2–O3", "group": "OH", "length_ang": 1.66, "bond_order": 0.77, "charge": -0.94, "hydrogen_bonds_accepted": 0, "angle_from_the_leaving_atom": 115}, {"atoms": "Si2–Si4", "group": "SiH(Si)(Si)", "length_ang": 2.389, "bond_order": 0.85, "charge": -0.05, "angle_from_the_leaving_atom": 105}, {"atoms": "Si2–O13", "group": "O(N)", "length_ang": 2.468, "bond_order": 0.15, "charge": -0.63, "hydrogen_bonds_accepted": 2, "angle_from_the_leaving_atom": 81}]}, {"point": "intermediate 1", "what": "an adduct", "molecules": "Si₁₀H₁₈NO₃⁻ + 3 H₂O", "free_energy_at_25_C_kJ_per_mol": {"ωB97M-V": -6.1, "PBE0-D3(BJ)": 2.8, "r²SCAN-D4": -4.0, "LC-ωPBE-D3(BJ)": 8.8, "ωB97M-V in C-PCM": -10.3}, "energy_without_thermal_terms_by_ωB97M-V_kJ_per_mol": -95.6, "centre": "Si2", "centre's_charge": 1.23, "centre's_neighbours": [{"atoms": "Si2–Si11", "group": "SiH(Si)(Si), which leaves", "length_ang": 2.373, "bond_order": 0.84, "charge": -0.06}, {"atoms": "Si2–O1", "group": "OH", "length_ang": 1.712, "bond_order": 0.66, "charge": -0.88, "hydrogen_bonds_accepted": 1, "angle_from_the_leaving_atom": 118}, {"atoms": "Si2–O3", "group": "OH", "length_ang": 1.71, "bond_order": 0.67, "charge": -0.89, "hydrogen_bonds_accepted": 1, "angle_from_the_leaving_atom": 114}, {"atoms": "Si2–Si4", "group": "SiH(Si)(Si)", "length_ang": 2.466, "bond_order": 0.74, "charge": -0.1, "angle_from_the_leaving_atom": 99}, {"atoms": "Si2–O13", "group": "O(N)", "length_ang": 1.841, "bond_order": 0.47, "charge": -0.66, "hydrogen_bonds_accepted": 1, "angle_from_the_leaving_atom": 92}]}, {"point": "saddle 2", "what": "Between the two ends of its descents, Si2–Si11 breaks.", "unstable_mode_per_cm": "53i", "that_mode_mostly_changes": ["Si2–Si11"], "free_energy_at_25_C_kJ_per_mol": {"ωB97M-V": -11.7, "PBE0-D3(BJ)": -1.5, "r²SCAN-D4": -4.7, "LC-ωPBE-D3(BJ)": 12.5, "ωB97M-V in C-PCM": -15.1}, "energy_without_thermal_terms_by_ωB97M-V_kJ_per_mol": -90.6, "note": "By ωB97M-V, with the thermal terms, it lies under a neighbouring minimum, and so is no barrier from that side.", "centre": "Si2", "centre's_charge": 1.41, "centre's_neighbours": [{"atoms": "Si2–Si11", "group": "SiH(Si)(Si), which leaves", "length_ang": 3.082, "bond_order": 0.29, "charge": -0.39}, {"atoms": "Si2–O1", "group": "OH", "length_ang": 1.663, "bond_order": 0.74, "charge": -0.89, "hydrogen_bonds_accepted": 0, "angle_from_the_leaving_atom": 83}, {"atoms": "Si2–O3", "group": "OH", "length_ang": 1.674, "bond_order": 0.7, "charge": -0.87, "hydrogen_bonds_accepted": 1, "angle_from_the_leaving_atom": 82}, {"atoms": "Si2–Si4", "group": "SiH(Si)(Si)", "length_ang": 2.335, "bond_order": 0.89, "charge": -0.04, "angle_from_the_leaving_atom": 86}, {"atoms": "Si2–O13", "group": "O(N)", "length_ang": 1.724, "bond_order": 0.61, "charge": -0.62, "hydrogen_bonds_accepted": 1, "angle_from_the_leaving_atom": 178}]}, {"point": "intermediate 2", "what": "an intermediate with the bond broken and a new group on the centre", "molecules": "Si₁₀H₁₈NO₃⁻ + 3 H₂O", "free_energy_at_25_C_kJ_per_mol": {"ωB97M-V": -36.3, "PBE0-D3(BJ)": -26.2, "r²SCAN-D4": -32.3, "LC-ωPBE-D3(BJ)": -8.2, "ωB97M-V in C-PCM": -39.1}, "energy_without_thermal_terms_by_ωB97M-V_kJ_per_mol": -112.9, "centre": "Si2", "centre's_charge": 1.56, "centre's_neighbours": [{"atoms": "Si2–Si11", "group": "SiH(Si)(Si), which leaves", "length_ang": 4.178, "bond_order": 0, "charge": -0.4}, {"atoms": "Si2–O1", "group": "OH", "length_ang": 1.633, "bond_order": 0.78, "charge": -0.92, "hydrogen_bonds_accepted": 0, "angle_from_the_leaving_atom": 46}, {"atoms": "Si2–O3", "group": "OH", "length_ang": 1.633, "bond_order": 0.8, "charge": -0.93, "hydrogen_bonds_accepted": 0, "angle_from_the_leaving_atom": 150}, {"atoms": "Si2–Si4", "group": "SiH(Si)(Si)", "length_ang": 2.348, "bond_order": 0.87, "charge": -0.1, "angle_from_the_leaving_atom": 79}, {"atoms": "Si2–O13", "group": "O(N)", "length_ang": 1.694, "bond_order": 0.62, "charge": -0.63, "hydrogen_bonds_accepted": 1, "angle_from_the_leaving_atom": 90}]}, {"point": "saddle 3", "what": "Between the two ends of its descents, H18 moves from O1 to Si11.", "unstable_mode_per_cm": "1458i", "that_mode_mostly_changes": ["O1–H18", "Si11–H18"], "free_energy_at_25_C_kJ_per_mol": {"ωB97M-V": -7.4, "PBE0-D3(BJ)": -2.9, "r²SCAN-D4": -20.4, "LC-ωPBE-D3(BJ)": 15.2, "ωB97M-V in C-PCM": -14.7}, "energy_without_thermal_terms_by_ωB97M-V_kJ_per_mol": -77.5, "centre": "Si2", "centre's_charge": 1.53, "centre's_neighbours": [{"atoms": "Si2–Si11", "group": "SiH(Si)(Si), which leaves", "length_ang": 3.939, "bond_order": 0, "charge": -0.16}, {"atoms": "Si2–O1", "group": "OH", "length_ang": 1.612, "bond_order": 0.86, "charge": -1.0, "hydrogen_bonds_accepted": 1, "angle_from_the_leaving_atom": 48}, {"atoms": "Si2–O3", "group": "OH", "length_ang": 1.648, "bond_order": 0.77, "charge": -0.93, "hydrogen_bonds_accepted": 0, "angle_from_the_leaving_atom": 157}, {"atoms": "Si2–Si4", "group": "SiH(Si)(Si)", "length_ang": 2.353, "bond_order": 0.86, "charge": -0.07, "angle_from_the_leaving_atom": 90}, {"atoms": "Si2–O13", "group": "O(N)", "length_ang": 1.687, "bond_order": 0.66, "charge": -0.66, "hydrogen_bonds_accepted": 0, "angle_from_the_leaving_atom": 76}], "other_changing_bonds": [{"atoms": "O1–H18", "length_ang": 1.306, "bond_order": 0.33}, {"atoms": "Si11–H18", "length_ang": 1.801, "bond_order": 0.59}]}, {"point": "the products' complex", "molecules": "Si₁₀H₁₈NO₃⁻ + 3 H₂O", "free_energy_at_25_C_kJ_per_mol": {"ωB97M-V": -97.1, "PBE0-D3(BJ)": -70.5, "r²SCAN-D4": -89.4, "LC-ωPBE-D3(BJ)": -76.3, "ωB97M-V in C-PCM": -92.9}, "energy_without_thermal_terms_by_ωB97M-V_kJ_per_mol": -169.7, "centre": "Si2", "centre's_charge": 1.52, "centre's_neighbours": [{"atoms": "Si2–Si11", "group": "SiH₂(Si)(Si), which leaves", "length_ang": 5.102, "bond_order": 0, "charge": 0.2}, {"atoms": "Si2–O1", "group": "O", "length_ang": 1.583, "bond_order": 1.0, "charge": -1.07, "hydrogen_bonds_accepted": 2}, {"atoms": "Si2–O3", "group": "OH", "length_ang": 1.672, "bond_order": 0.7, "charge": -0.92, "hydrogen_bonds_accepted": 0}, {"atoms": "Si2–Si4", "group": "SiH(Si)(Si)", "length_ang": 2.346, "bond_order": 0.85, "charge": -0.07}, {"atoms": "Si2–O13", "group": "O(N)", "length_ang": 1.691, "bond_order": 0.64, "charge": -0.65, "hydrogen_bonds_accepted": 0}], "imaginary_modes_counted_as_real_per_cm": ["25i"]}], "barrier": {"at_25_C_kJ_per_mol": {"ωB97M-V": 43.7, "PBE0-D3(BJ)": 51.1, "r²SCAN-D4": 43.6, "LC-ωPBE-D3(BJ)": 48.6, "ωB97M-V in C-PCM": 42.8}, "range_over_the_methods_kJ_per_mol": 8.3, "that_range_as_percent_of_ωB97M-V's_barrier": 19, "by_ωB97M-V_it_runs": "from the reactants' complex to saddle 1", "its_parts_by_ωB97M-V_kJ_per_mol": {"energy_in_a_vacuum": 14.8, "the_continuum": 23.6, "zero_point_energy": -1.0, "thermal_enthalpy": -4.4, "minus_T_times_entropy": 10.6}, "the_same_rise_by_the_structures'_B3LYP-D4_kJ_per_mol": 61.5}, "rates": [{"celsius": 25, "barrier_by_ωB97M-V_kJ_per_mol": 43.7, "log10_of_the_rate_per_second_with_1_mol_per_L_of_etchant": {"ωB97M-V": 5.1, "PBE0-D3(BJ)": 3.8, "r²SCAN-D4": 5.1, "LC-ωPBE-D3(BJ)": 4.3, "ωB97M-V in C-PCM": 5.3}, "log10_of_the_dilute_rate_constant_from_the_separate_reactants_by_ωB97M-V_L_per_mol_s": 9.3}, {"celsius": 80, "barrier_by_ωB97M-V_kJ_per_mol": 45.2, "log10_of_the_rate_per_second_with_1_mol_per_L_of_etchant": {"ωB97M-V": 6.2, "PBE0-D3(BJ)": 5.1, "r²SCAN-D4": 6.2, "LC-ωPBE-D3(BJ)": 5.5, "ωB97M-V in C-PCM": 6.3}}], "net_reaction": {"about": "That bond's reaction with the neutral reagent, between separate molecules in the continuum with no explicit water, each at 1 mol/L but for water, which is pure. Against eight measured equilibria, ωB97M-V's net reactions are 28 kJ/mol (109%) too favourable for the four in which HF replaces a borate's OH, and 6 (47%) off on average for the rest.", "smiles": "NO + O[Si]1(O)[SiH]2[SiH2][SiH]3[SiH2][SiH]([SiH2]2)[SiH2][SiH]1[SiH2]3 >> NO[Si](O)(O)[SiH]1[SiH2][SiH]2[SiH2][SiH2][SiH2][SiH]([SiH2]2)[SiH2]1", "free_energy_at_25_C_kJ_per_mol": {"ωB97M-V": -67.9, "PBE0-D3(BJ)": -44.9, "r²SCAN-D4": -62.7, "LC-ωPBE-D3(BJ)": -50.4, "ωB97M-V in C-PCM": -64.5}, "energy_without_thermal_terms_by_ωB97M-V_kJ_per_mol": -108.5}, "other_saddles_or_held_points": {"about": "These are the structures' own B3LYP-D4 energies, with no thermal terms, above the reactants' complex. None is on the paths above.", "list": [{"between": ["the products' complex", "an intermediate with the bond broken and a new group on the centre"], "is_a_saddle": true, "energy_kJ_per_mol": 57.5, "changing_bonds_ang": ["Si–H 1.86", "N–H 1.34"]}, {"between": ["an intermediate with the bond broken and a new group on the centre", "an adduct"], "is_a_saddle": true, "energy_kJ_per_mol": 66.3, "changing_bonds_ang": ["Si–Si 2.67"]}, {"between": ["the reactants' complex", "an intermediate with the bond broken and a new group on the centre"], "is_a_saddle": true, "energy_kJ_per_mol": 68.4, "changing_bonds_ang": ["Si–Si 3.03", "Si–O 1.83"]}, {"between": ["the reactants' complex", "an adduct"], "is_a_saddle": true, "energy_kJ_per_mol": 70.6, "changing_bonds_ang": ["Si–O 2.35"]}, {"between": ["intermediate 1", "an adduct"], "is_a_saddle": true, "energy_kJ_per_mol": 72.9, "changing_bonds_ang": ["O–H 1.26", "N–H 1.24"]}]}, "starts_in_the_search": 9841, "series": ["A bond on an edge of a ten-atom cage cut from silicon and capped with H, as on a (100) face, in which what changes is the centre's groups", "Si–Si bonds of a centre with OH in cages cut from silicon, in which what changes is the site", "M(OH)₂–M′ in a ten-atom cage, as on a (100) face, in which what changes is the elements", "Si(OH)₂–Si on an edge of a ten-atom cage cut from silicon and capped with H, as on a (100) face with each etchant"], "structures_ang": {"the separate cluster": ["O 3.555 0.359 -0.351", "Si 2.045 0.842 -0.855", "O 2.138 2.064 -1.981", "Si 0.986 1.760 1.022", "Si -1.147 2.486 0.368", "Si -2.376 0.683 -0.498", "Si -2.572 -0.973 1.155", "Si -0.442 -1.725 1.794", "Si 0.789 0.082 2.650", "Si 0.649 -2.627 -0.079", "Si 0.848 -0.983 -1.741", "Si -1.282 -0.225 -2.367", "H 4.084 -0.214 -0.927", "H 2.368 1.843 -2.897", "H 1.786 2.905 1.550", "H -1.023 3.558 -0.659", "H -1.868 3.056 1.539", "H -3.735 1.155 -0.897", "H -3.371 -2.116 0.630", "H -3.288 -0.421 2.339", "H -0.577 -2.775 2.846", "H 0.098 0.624 3.853", "H 2.142 -0.377 3.068", "H -0.129 -3.788 -0.594", "H 2.000 -3.118 0.308", "H 1.570 -1.532 -2.928", "H -2.090 -1.351 -2.914", "H -1.156 0.807 -3.433"], "the reactants' complex": ["O -0.031 -2.137 -1.451", "Si -0.043 -0.596 -0.818", "O -0.625 0.463 -1.885", "Si 2.192 -0.102 -0.197", "Si 3.004 -1.743 1.271", "Si 1.678 -1.821 3.206", "Si 1.775 0.266 4.275", "Si 0.971 1.932 2.830", "Si 2.309 1.967 0.903", "Si -1.249 1.439 2.252", "Si -1.354 -0.635 1.158", "Si -0.553 -2.273 2.635", "O -1.306 -0.586 -4.172", "N -1.191 -1.986 -3.924", "O -3.906 0.470 -3.866", "O -2.962 1.635 -1.502", "O 0.847 2.411 -2.937", "H -0.459 -2.198 -2.362", "H -1.020 -0.149 -3.303", "H 3.080 -0.058 -1.399", "H 4.416 -1.465 1.662", "H 2.987 -3.077 0.606", "H 2.191 -2.876 4.130", "H 0.956 0.237 5.520", "H 3.179 0.572 4.669", "H 1.036 3.258 3.515", "H 1.844 3.058 -0.002", "H 3.713 2.288 1.289", "H -2.079 1.431 3.492", "H -1.779 2.520 1.374", "H -2.783 -0.941 0.842", "H -1.370 -2.324 3.881", "H -0.636 -3.618 1.998", "H -0.639 -2.366 -4.699", "H -2.132 -2.379 -4.022", "H -3.687 0.947 -3.033", "H -3.054 0.039 -4.093", "H -2.805 2.590 -1.528", "H -2.054 1.219 -1.611", "H 0.311 1.683 -2.510", "H 1.227 2.903 -2.196"], "saddle 1": ["O 1.025 -2.038 0.015", "Si 0.874 -0.533 -0.669", "O 1.621 -0.163 -2.104", "Si 2.378 0.565 0.827", "Si 1.744 0.233 3.061", "Si -0.406 1.110 3.394", "Si -0.325 3.424 3.010", "Si 0.416 3.845 0.823", "Si 2.529 2.882 0.504", "Si -1.079 2.834 -0.672", "Si -1.215 0.512 -0.341", "Si -1.907 0.143 1.872", "O -0.458 -1.813 -2.305", "N -0.428 -1.019 -3.488", "O -2.655 -2.912 -1.578", "O 0.763 -4.052 -2.782", "O -0.587 -4.315 -0.331", "H 0.394 -2.763 -0.198", "H 1.003 -0.358 -2.878", "H 3.761 0.007 0.674", "H 1.739 -1.220 3.395", "H 2.683 0.894 4.013", "H -0.867 0.857 4.792", "H -1.676 4.024 3.208", "H 0.594 4.067 3.992", "H 0.462 5.318 0.586", "H 2.995 3.194 -0.879", "H 3.506 3.506 1.442", "H -2.430 3.445 -0.506", "H -0.645 3.118 -2.070", "H -2.311 0.042 -1.236", "H -3.265 0.718 2.099", "H -2.006 -1.322 2.136", "H -0.493 -1.648 -4.295", "H -1.282 -0.450 -3.509", "H -3.152 -2.280 -1.038", "H -1.832 -2.397 -1.907", "H 1.711 -3.926 -2.627", "H 0.343 -3.139 -2.619", "H -1.428 -3.910 -0.647", "H -0.093 -4.481 -1.164"], "intermediate 1": ["O -1.824 1.320 -0.736", "Si -1.191 0.018 0.178", "O -1.172 -0.162 1.878", "Si 0.872 1.354 0.370", "Si 1.833 2.019 -1.666", "Si 2.428 0.114 -2.896", "Si 4.064 -1.080 -1.710", "Si 3.258 -1.633 0.424", "Si 2.629 0.330 1.541", "Si 1.354 -2.973 0.159", "Si -0.336 -1.845 -1.017", "Si 0.529 -1.244 -3.114", "O -2.899 -0.667 0.128", "N -3.112 -1.759 1.031", "O -4.727 1.241 1.029", "O -1.558 2.090 3.363", "O -2.715 3.307 1.128", "H -2.716 1.161 -1.087", "H -1.859 -0.834 2.107", "H 0.635 2.644 1.106", "H 0.869 2.818 -2.481", "H 3.046 2.874 -1.498", "H 2.957 0.470 -4.247", "H 4.436 -2.318 -2.453", "H 5.301 -0.255 -1.587", "H 4.312 -2.383 1.172", "H 3.834 1.201 1.685", "H 2.213 -0.036 2.928", "H 1.731 -4.230 -0.552", "H 0.846 -3.381 1.503", "H -1.391 -2.877 -1.288", "H -0.508 -0.515 -3.902", "H 0.880 -2.464 -3.898", "H -4.105 -1.717 1.278", "H -3.000 -2.620 0.484", "H -4.104 0.559 0.685", "H -4.159 2.035 1.120", "H -1.372 1.251 2.870", "H -0.685 2.445 3.589", "H -2.308 2.762 0.423", "H -2.286 2.981 1.952"], "saddle 2": ["O 2.275 -0.826 -1.618", "Si 1.268 -0.905 -0.297", "O 0.473 -2.364 -0.097", "Si 0.451 1.035 0.712", "Si 0.634 2.928 -0.668", "Si -1.163 3.260 -2.136", "Si -3.162 3.171 -0.911", "Si -3.423 1.032 0.017", "Si -1.708 0.717 1.583", "Si -3.162 -0.606 -1.639", "Si -0.944 -0.471 -2.398", "Si -1.089 1.494 -3.673", "O 2.492 -1.212 0.879", "N 3.347 -2.358 0.731", "O 1.907 -1.231 3.560", "O 0.125 -3.225 2.592", "O 4.574 -2.421 3.242", "H 1.835 -0.674 -2.467", "H 3.884 -2.211 -0.130", "H 1.310 1.341 1.904", "H 1.904 2.830 -1.444", "H 0.775 4.107 0.236", "H -1.026 4.610 -2.763", "H -3.168 4.209 0.161", "H -4.312 3.473 -1.812", "H -4.738 0.958 0.723", "H -1.873 1.682 2.710", "H -1.792 -0.650 2.171", "H -3.437 -1.921 -0.979", "H -4.256 -0.437 -2.648", "H -0.962 -1.524 -3.492", "H 0.137 1.704 -4.506", "H -2.240 1.628 -4.621", "H 2.738 -3.166 0.558", "H 4.229 -2.456 2.309", "H 1.555 -0.382 3.869", "H 0.672 -2.553 3.049", "H -0.287 -2.522 -0.676", "H 0.202 -2.976 1.648", "H 3.837 -1.996 3.715", "H 2.120 -1.091 2.606"], "intermediate 2": ["O -2.081 1.560 -1.193", "Si -0.639 2.093 -0.641", "O -0.321 3.460 -1.475", "Si 1.108 0.530 -0.770", "Si 0.808 -0.921 -2.605", "Si 0.098 -3.116 -2.155", "Si 1.215 -3.910 -0.255", "Si 0.533 -2.617 1.578", "Si 1.514 -0.507 1.304", "Si -1.809 -2.470 1.694", "Si -2.762 -1.480 -0.218", "Si -2.213 -3.183 -1.746", "O -0.972 2.470 0.977", "N 0.087 3.088 1.725", "O 2.725 3.618 0.934", "O -2.759 1.270 2.734", "O 2.166 4.427 -1.596", "H -2.335 0.626 -0.902", "H 0.613 3.808 -1.545", "H 2.342 1.311 -1.084", "H 2.127 -0.994 -3.301", "H -0.134 -0.272 -3.563", "H 0.497 -3.942 -3.338", "H 0.867 -5.345 -0.036", "H 2.696 -3.842 -0.418", "H 1.106 -3.199 2.831", "H 1.080 0.408 2.397", "H 2.993 -0.653 1.436", "H -2.070 -1.645 2.923", "H -2.282 -3.840 2.081", "H -4.204 -1.879 0.062", "H -2.532 -4.608 -1.400", "H -2.872 -2.968 -3.075", "H -0.289 3.999 2.005", "H 0.153 2.533 2.584", "H 1.794 3.362 1.181", "H 3.230 2.791 0.962", "H -2.519 0.331 2.782", "H -2.150 1.647 2.063", "H 2.703 3.933 -2.234", "H 2.484 4.131 -0.704"], "saddle 3": ["O -1.430 -0.630 -0.909", "Si -0.955 0.896 -1.118", "O -1.971 1.720 -2.121", "Si -0.602 2.081 0.884", "Si -1.322 0.886 2.782", "Si 0.212 -0.583 3.797", "Si 2.344 0.387 3.888", "Si 3.017 0.878 1.695", "Si 1.658 2.681 1.060", "Si 2.919 -1.057 0.359", "Si 0.877 -2.245 0.395", "Si 0.455 -2.631 2.675", "O 0.595 0.986 -1.777", "N 0.851 0.262 -2.995", "O -1.073 -0.709 -4.771", "O -2.837 -1.770 -2.898", "O -4.292 0.530 -2.885", "H -0.487 -1.364 -0.383", "H -2.845 1.316 -2.362", "H -1.410 3.338 0.860", "H -1.695 1.893 3.820", "H -2.572 0.143 2.450", "H -0.283 -0.812 5.190", "H 2.344 1.631 4.710", "H 3.286 -0.570 4.537", "H 4.429 1.371 1.723", "H 1.819 3.726 2.115", "H 2.121 3.290 -0.218", "H 3.269 -0.652 -1.037", "H 4.077 -1.884 0.826", "H 1.278 -3.597 -0.151", "H 1.506 -3.394 3.419", "H -0.809 -3.409 2.855", "H 1.449 -0.523 -2.715", "H -2.266 -1.496 -3.653", "H -0.432 -0.317 -4.113", "H 1.459 0.887 -3.533", "H -3.898 -0.383 -2.904", "H -2.325 -1.431 -2.114", "H -1.494 0.055 -5.193", "H -4.968 0.502 -2.191"], "the products' complex": ["O -0.779 1.911 2.406", "Si -1.067 1.142 1.052", "O -2.139 2.035 0.132", "Si -1.848 -1.047 1.369", "Si -2.902 -1.920 -0.534", "Si -1.370 -2.396 -2.242", "Si 0.156 -3.984 -1.433", "Si 1.371 -3.068 0.353", "Si -0.103 -2.447 2.071", "Si 2.722 -1.315 -0.447", "Si 2.059 -0.598 -2.585", "Si -0.249 -0.465 -2.996", "O 0.293 0.861 0.089", "N 0.993 2.036 -0.357", "O -1.300 4.462 2.638", "O 0.609 4.707 0.575", "O 1.761 2.456 3.003", "H 2.725 0.692 -2.926", "H -2.301 1.720 -0.770", "H -2.863 -1.015 2.466", "H -3.625 -3.179 -0.192", "H -3.918 -0.949 -1.032", "H -2.109 -2.981 -3.400", "H -0.585 -5.196 -0.979", "H 1.088 -4.404 -2.517", "H 2.277 -4.122 0.901", "H -0.664 -3.706 2.643", "H 0.667 -1.779 3.158", "H 2.822 -0.194 0.521", "H 4.099 -1.869 -0.606", "H 2.575 -1.621 -3.540", "H -0.419 -0.399 -4.477", "H -0.859 0.769 -2.439", "H 0.872 2.057 -1.374", "H -0.073 4.702 1.282", "H -1.167 3.463 2.560", "H 1.982 1.829 -0.186", "H 0.813 2.234 2.771", "H 0.684 3.760 0.299", "H -2.203 4.623 2.329", "H 1.977 3.195 2.415"]}, "run_times": ["search by a learned potential (OrbMol-v2) plus a model of solvation (41 atoms): 1,026 s on 32 vCPUs (AMD EPYC).", "convergence of saddles, with the descents to their ends, by B3LYP-D4 in C-PCM water, in PySCF, 8 runs (41 atoms): 1,863 to 3,635 s each on 32 vCPUs (AMD EPYC).", "relaxation of the lowest candidates by B3LYP-D4 in C-PCM water, in PySCF, 5 runs (41 atoms): 239 to 1,710 s each on 32 vCPUs (AMD EPYC, Intel Xeon).", "vibrations by B3LYP-D4 in C-PCM water, in PySCF, 24 runs (28 to 41 atoms): 949 to 2,841 s each on 32 vCPUs (AMD EPYC, Intel Xeon).", "def2-TZVPD single points in PySCF, in four functionals in SMD water, and in ωB97M-V also in C-PCM and a vacuum, 10 runs (41 atoms): 1,159 to 2,222 s each on 16 vCPUs (AMD EPYC, Intel Xeon).", "search by a learned potential (OrbMol-v2) plus a model of solvation, 3 runs (13 to 33 atoms): 92 to 561 s each on 16 vCPUs (AMD EPYC).", "relaxation of the lowest candidates by B3LYP-D4 in C-PCM water, in PySCF, 2 runs (28 to 33 atoms): 405 to 1,144 s each on 16 vCPUs (AMD EPYC, Intel Xeon).", "relaxation of the lowest candidates by B3LYP-D4 in C-PCM water, in PySCF, 2 runs (5 to 13 atoms): 22 to 147 s each on 4 vCPUs (AMD EPYC).", "vibrations by B3LYP-D4 in C-PCM water, in PySCF, 2 runs (5 to 13 atoms): 15 to 181 s each on 4 vCPUs (AMD EPYC).", "search by a learned potential (OrbMol-v2) plus a model of solvation (5 atoms): 72 s on 4 vCPUs (AMD EPYC).", "def2-TZVPD single points in PySCF, in four functionals in SMD water, and in ωB97M-V also in C-PCM and a vacuum, 2 runs (28 to 33 atoms): 810 to 1,432 s each on 8 vCPUs (Intel Xeon).", "def2-TZVPD single points in PySCF, in four functionals in SMD water, and in ωB97M-V also in C-PCM and a vacuum, 2 runs (5 to 13 atoms): 28 to 122 s each on 4 vCPUs (AMD EPYC)."]}